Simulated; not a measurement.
{"formula": "MgGa", "space_group": "I4_1/a", "property": "phonon-limited electrical resistivity", "method": {"name": "Harmonic phonons and their coupling to the electrons by linear response in r²SCAN, without spin–orbit coupling, and then the Boltzmann equation, whose result our own script scales to the converged plasma energy", "program": "dft", "known_error": "In our tests it gave 0.35 to 1.6 times the measured resistivities of 37 compounds, and typically 0.85 times."}, "notes": ["The mesh of phonons stands for a supercell 11 Å wide. The electrons' smearing of 0.4 eV, with which the phonons were calculated, can hide a weak charge-density wave. For the sums over the Fermi surface, the phonons and their coupling were interpolated onto a much denser mesh.", "The resistivity that is given without an axis is the inverse of the conductivity's mean over directions, the mean free path is a mean too, and the plasma energy a root mean square.", "The mean free path isn't scaled to the converged plasma energy, and its convergence with the mesh for the Fermi surface wasn't checked. With an eighth of the points on the mesh for the Fermi surface, the resistivity comes out within 1%, and the wire's differs by under 1%. The full mesh's density of states is within 3% of the converged one. The phonons' own mesh wasn't refined.", "In our tests on 20 superconductors, λ in r²SCAN was typically 1.5 times the value inferred from experiment.", "The remaining notes are on the crystal's structure and ground state.", "A real form can lie above another if it is made at high pressure or temperature. DFT can also misrank two forms, as r²SCAN puts rutile above anatase, and hcp Co above bcc."], "structure": {"origin_choice": 2, "cell": {"a": 10.531, "c": 5.474}, "sites": [["Mg", "16f", 0.072, 0.1188, 0.3917], ["Ga", "16f", 0.1085, 0.0514, 0.881]], "relaxed_in": "r²SCAN", "starting_structure": "a calculated one from the Materials Project"}, "values": {"resistivity_300K_microohm_cm": 23, "resistivity_by_axis_300K_microohm_cm": {"a": 20, "c": 34}, "resistivity_rise_300K_percent_per_K": 0.35, "resistivity_77K_microohm_cm": 4.2, "resistivity_of_8nm_wire_along_best_of_three_axes_300K_microohm_cm": 38, "current_weighted_mean_free_path_300K_nm": 7.6, "drude_lifetime_300K_fs": 8.3, "electronic_thermal_conductivity_by_wiedemann_franz_300K_W_per_m_K": 31, "plasma_energy_eV": 5.0, "plasma_energy_by_axis_eV": {"a": 5.4, "c": 4.1}, "root_mean_square_fermi_speed_1e6_m_per_s": 0.79, "states_of_both_spins_at_fermi_level_per_eV_per_atom": 0.29, "electron_phonon_coupling_lambda": 0.51, "transport_electron_phonon_coupling": 0.51, "phonon_energy_below_which_half_of_the_transport_coupling_lies_meV": 12, "phonon_energy_below_which_half_of_the_resistivity_at_77K_lies_meV": 9.4}, "ground_state": {"method": "r²SCAN", "program": "dft", "energy_above_hull_meV_per_atom": 8, "magnetic_order": "none"}, "notes_on_the_results": {"notes": ["In μΩ cm, the resistivity is 1207 times the transport coupling, λ_tr, over the square of the plasma energy in eV, times 0.97 for how fully 300 K excites the phonons, and times 0.99 for the rest: the current favours the states that scatter least, and the bands change within kT of the Fermi level. The rise with temperature and the value at 77 K are by Ziman's formula, which at 77 K lay 10 to 80% above the full Boltzmann equation in our tests.", "The wire is a square one along b, the best of three directions at right angles, whose walls scatter every electron diffusely. Wires in other directions may differ: in our two tests on cubic metals, they gave up to 7% more in NiAl, and about twice as much in ReO₃.", "The remaining notes are on the crystal's structure and ground state.", "The crystal lies 8 meV per atom above another structure of this formula, one built by analogy with a form of CaGa, in space group Cmcm."]}, "run_times": {"this_property": ["r²SCAN single point (16 atoms, 45 k-points): 11 s on 4 vCPUs (Intel Xeon).", "r²SCAN single point (16 atoms, 320 k-points): 15 s on 16 vCPUs (Intel Xeon).", "r²SCAN relaxation (16 atoms, 160 k-points, 4 steps): 25 s on 16 vCPUs (Intel Xeon).", "r²SCAN DFPT electron–phonon coupling with its ground state, Boltzmann resistivity and Eliashberg equations (16 atoms, 6×6×6 k-mesh, 2×2×2 q-mesh, 16×16×16 fine k- and q-mesh): 55 min on 60 vCPUs (Intel Xeon).", "Together these used 55 vCPU-hours."]}}